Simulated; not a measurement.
{"formula": "YTe3", "space_group": "Cmcm", "property": "Seebeck coefficient against doping and temperature", "of": {"carriers": "holes"}, "method": {"name": "Boltzmann equation at a constant relaxation time, on HSE06's bands with spin–orbit coupling, as our own script fitted them to its levels and r²SCAN's", "program": "The DFT code and BoltzTraP2 26.3.1", "known_error": "In our tests on five undoped semimetals at 300 K, it had the wrong sign in two, and missed the measured coefficients by 8 to 79 μV/K, while it gave another, Fe₂VAl, a false gap of about 1 eV. In later tests with the DFT code on ScAs and WSi₂, whose bands overlap by over 1 eV, it had the right signs, and missed their small coefficients by up to 7 μV/K. Our only test on a doped crystal whose bands overlap by over 0.1 eV in r²SCAN was Cu₃SbSe₄, which is really a semiconductor, and there it missed measured coefficients by up to 370 μV/K."}, "notes": ["Each mass is that of one parabolic band with as many holes and the same conductivity or Seebeck coefficient. Those are of the holes alone, and count the undoped crystal's own among them. The Seebeck mass is null where no such band was found.", "While one sign of carrier conducts, the coefficient depends on how the relaxation time changes with energy, and not on its length. The second set of values has scattering in proportion to the density of states, which in doped crystals missed measurements by more, nearly always falling short, and sometimes had the wrong sign. Among undoped semimetals it had the measured sign in CoSi, NbP, NbAs, TaAs and ScAs, but on r²SCAN's bands not in Fe₂VAl.", "Doping only moves the Fermi level in the static crystal's bands, which is crude at 10²¹ per cm³. Phonon drag and polarons are left out, and whether the crystal can be so doped or so heated isn't calculated."], "caution": "Some of these results are doubtful; see the notes after them.", "values": {"seebeck_coefficient_microvolt_per_K": null}, "structure": {"cell": {"a": 4.271, "b": 25.746, "c": 4.363}, "sites": [["Y", "4c", 0, 0.1702, 0.25], ["Te", "4c", 0, 0.2942, 0.25], ["Te", "4c", 0, 0.5726, 0.25], ["Te", "4c", 0, 0.9272, 0.25]], "relaxed_in": "r²SCAN+rVV10", "starting_structure": "a calculated one from the Materials Project"}, "ground_state": {"method": "r²SCAN+rVV10", "program": "dft", "energy_above_hull_meV_per_atom": 0, "magnetic_order": "none"}, "notes_on_the_results": {"notes": ["The interpolation misses further points by about 12 meV, which is more than our check allows. So the figures are only a guide, and aren't counted as this crystal's values.", "The bands are r²SCAN's, corrected by a fit to HSE06's own levels at 51 k-points. Near the edges the fit misses a point that is left out of it by about 17 meV, on average.", "The bands have an overlap of 4.43 eV, against an overlap of 4.07 eV in r²SCAN with spin–orbit coupling. A narrow gap or an overlap can change much with the method, and these results with it. HSE06 was made self-consistent on a thin k-mesh, which can widen a narrow gap by about 0.05 eV.", "Within 0.3 eV of their top, the valence bands have maxima at a point near k = (0.36, 0.67, 0.5) (2 valleys) and at the zone-boundary point k = (0.5, 0.5, 0.5) (one valley, 0.01 eV lower). Here k is in the reciprocal axes of the conventional cell. Valleys with a barrier of under 15 meV between them count as one.", "BoltzTraP2 interpolated the bands from 802 k-points that symmetry leaves distinct, and misses further points in and around the overlap by about 12 meV.", "If the real crystal has a gap, even HSE06 may leave it too narrow or closed, since the structure was relaxed without one, which can move the bonds that set it.", "The undoped crystal's own electrons and holes change the coefficient by 10 μV/K or more up to 10²⁰ per cm³ at 300 K, up to 10²¹ at 600 K and up to 10²¹ at 900 K, and the second set's often at heavier doping and lower temperature too. Those values, of which some even have their sign reversed, hang on the overlap, and on giving electrons and holes the same relaxation time.", "The undoped values hang on the overlap, and the coefficient above all on the assumption that electrons and holes have the same relaxation time.", "The values without an axis are for grains of all orientations side by side. It can conduct under 5% as well along b as it does at best, so the coefficient there is of little use, and a few carriers of the other sign can set it.", "No doping that was calculated gives the coefficient the carriers' own sign, so they have no power factor."]}, "run_times": {"this_property": ["r²SCAN single point, 2 runs (8 atoms): 6 s (60 k-points) and 20 s (480 k-points) on 4 vCPUs (AMD EPYC).", "r²SCAN single point with band energies (8 atoms, 243 k-points, bands at 177 k-points): 10 s on 16 vCPUs (AMD EPYC).", "r²SCAN+SOC single point with band energies, 14 runs (8 atoms, 240 k-points): from 19 s (bands at 9 k-points) to 55 s (bands at 84 k-points) on 16 vCPUs (AMD EPYC), summing to 8.3 min.", "Gaussian-process model of a hybrid's correction to the bands, 4 runs: 1 s each on 4 vCPUs (Intel Xeon), summing to 4 s.", "HSE06+SOC single point with band energies, 3 runs (8 atoms, 20 k-points, light settings): from 7.9 min (bands at 12 k-points) to 10 min (bands at 18 k-points) on 16 vCPUs (AMD EPYC), summing to 26 min.", "BoltzTraP2, band interpolation and Boltzmann transport (8 atoms, 22 bands, 802 irreducible k-points): 40 s on 4 vCPUs (Intel Xeon).", "BoltzTraP2, band interpolation and search for valleys (8 atoms, 22 bands, 802 irreducible k-points): 26 s on 4 vCPUs (Intel Xeon).", "Together these used 9.3 vCPU-hours."]}}